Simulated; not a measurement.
{"material": "AlN with B on 8.33% of the cation sites and Lu on 8.33% of the cation sites, stress-free", "series": ["AlN with 4 B on cation sites and 4 X on cation sites, in a cell of 48 formula units, stress-free: the element X changes", "AlN with n B on cation sites and n Lu on cation sites, in a cell of 48 formula units, stress-free: the number n changes", "AlN with 4 X on cation sites and 4 Lu on cation sites, in a cell of 48 formula units, stress-free: the element X changes"], "method": "Plane-wave PAW DFT in our DFT code, with static nuclei, in a neutral periodic cell of 48 formula units, Al40B4Lu4N48. Structures were searched with the learned potential PET-MAD, which also proposed the steps, and relaxed on r²SCAN+rVV10's forces at the k-point (¼, ¼, ¼). Values in r²SCAN, PBEsol and LDA are each relaxed again in that functional, on its own lattice, and HSE06's are single points on the r²SCAN+rVV10 structures. Energies, gaps and charges are taken on four k-points that include Γ, after a search for lower electronic states, which also tries spin in the main method, and in the others if the gap is narrow. A gap is between the last filled and the first empty level there, a defect's included. The smooth cutoff is centred at 570 eV, or 510 eV in HSE06. The cell's size and c/a are free, and it keeps its hexagonal or cubic shape. The cations are in one fixed quasi-random arrangement. Coordinations are Hoppe's effective ones, with their weighted bond lengths. The layered structure is the wurtzite's own cell, relaxed with each column's mean buckling held at zero, so it needn't be a minimum. Rock salt and zinc blende have a quasi-random arrangement of their own. Two cells' levels are lined up by the mean electrostatic potential at their N atoms. There is no vibrational, surface or interface energy.", "known_errors": ["The checks against measurements give mean differences, for r²SCAN+rVV10 unless another method is named. Our marks were set beforehand. A value's is in brackets, and changes between compositions or stresses have to be within 50% of their size, with 80% going the right way.", "The lattice constant a, against AlScN and GaScN films: 0.8% off on 13 values (mark 1%); the changes are 31% off; 9 of 9 go the right way. This met our marks.", "The ratio c/a, against AlScN, AlBN, GaScN and ZnMgO films: 0.9% off on 20 values (mark 1.5%); the changes are 33% off; 12 of 12 go the right way. This met our marks.", "The HSE06 gap, against AlScN, AlBN, AlYN and ZnMgO films: 12% off on 13 values (mark 10%); the changes are 39% off; 7 of 8 go the right way. This missed our marks.", "The dopant's share past which rock salt is lower than wurtzite, against where it first appears in films: 33% off on 4 values (mark 25%). This missed our marks. It's 49% against 35 to 40% in AlScN, 37% against 58% in ZnMgO, and 19% against 30% in AlCrN.", "Other dopants weren't checked, nor the effects of vacancies or strain.", "VASP's r²SCAN+rVV10 differs by 1% on 7 energies (of 339 meV per formula unit on average).", "In undoped crystals, on 33 energies (of 350 meV per formula unit on average), the differences from the RPA are 3% for r²SCAN+rVV10, 5% for r²SCAN, 9% for PBEsol, 6% for LDA and 4% for HSE06.", "A doped cell's stress-free phases are searched twice, the second time harder. So a lower form may remain.", "Another quasi-random arrangement of the dopants changed 36 energies between phases by 5% on average, and 27 meV per formula unit at most."], "energy_over_the_wurtzite_phase_meV_per_formula_unit": {"layered hexagonal (held flat)": {"r²SCAN+rVV10": 261.9, "r²SCAN": 269.0, "PBEsol": 229.6, "LDA": 230.4, "HSE06": 262.3, "methods_agree_on_the_sign": "yes"}, "rock salt": {"r²SCAN+rVV10": 321.5, "r²SCAN": 355.0, "PBEsol": 246.4, "LDA": 239.9, "HSE06": 319.1, "methods_agree_on_the_sign": "yes"}, "zinc blende": {"r²SCAN+rVV10": 48.5, "r²SCAN": 49.4, "PBEsol": 44.2, "LDA": 43.7, "HSE06": 53.3, "methods_agree_on_the_sign": "yes"}}, "lowest_of_these": {"r²SCAN+rVV10": "wurtzite", "r²SCAN": "wurtzite", "PBEsol": "wurtzite", "LDA": "wurtzite", "HSE06": "wurtzite"}, "changes": {"from": "AlN, stress-free", "the layered hexagonal (held flat) phase's energy over the wurtzite phase's, in meV per formula unit": {"r²SCAN+rVV10": 44.5, "r²SCAN": 41.6, "PBEsol": 44.9, "LDA": 49.2, "HSE06": 46.4, "methods_agree_on_the_sign": "yes"}, "the rock salt phase's energy over the wurtzite phase's, in meV per formula unit": {"r²SCAN+rVV10": 20.6, "r²SCAN": 12.8, "PBEsol": 37.7, "LDA": 45.9, "HSE06": 28.7, "methods_agree_on_the_sign": "yes"}, "the zinc blende phase's energy over the wurtzite phase's, in meV per formula unit": {"r²SCAN+rVV10": 0.6, "r²SCAN": 1.1, "PBEsol": -0.3, "LDA": -1.4, "HSE06": 1.0, "methods_agree_on_the_sign": "too close to tell"}, "the wurtzite phase's gap, in eV": {"r²SCAN+rVV10": -0.75, "r²SCAN": -0.75, "PBEsol": -0.63, "LDA": -0.7, "HSE06": -0.73, "methods_agree_on_the_sign": "yes"}, "the wurtzite phase's last filled and first empty levels, in eV": {"HSE06": [0.48, -0.25]}}, "phases": {"wurtzite": {"search": "PET-MAD relaxed 51 starts, of which 51 kept this phase, and r²SCAN+rVV10 refined 2.", "r²SCAN+rVV10": {"a_A": 3.12, "c_A": 4.946, "c_over_a": 1.585, "mean_u": 0.3829, "least_and_most_buckling_of_a_column_A": [0.41, 0.8], "volume_per_cation_site_A3": 20.85, "by_element": {"Al": {"coordination": 4.0, "bond_A": 1.894, "bader_charge_e": 2.5}, "B": {"coordination": 3.6, "bond_A": 1.627, "bader_charge_e": 2.19}, "Lu": {"coordination": 4.0, "bond_A": 2.119, "bader_charge_e": 1.91}, "N": {"coordination": 3.6, "bond_A": 1.853, "bader_charge_e": -2.42}}}, "r²SCAN": {"a_A": 3.124, "c_A": 4.953}, "PBEsol": {"a_A": 3.126, "c_A": 4.952}, "LDA": {"a_A": 3.101, "c_A": 4.913}, "gap_eV": {"r²SCAN+rVV10": 4.14, "r²SCAN": 4.15, "PBEsol": 3.48, "LDA": 3.72, "HSE06": 4.9}}, "layered hexagonal (held flat)": {"r²SCAN+rVV10": {"a_A": 3.289, "c_A": 4.276, "c_over_a": 1.3, "mean_u": 0.5, "least_and_most_buckling_of_a_column_A": [0.0, 0.0], "volume_per_cation_site_A3": 20.02, "by_element": {"Al": {"coordination": 4.3, "bond_A": 1.937, "bader_charge_e": 2.52}, "B": {"coordination": 2.8, "bond_A": 1.556, "bader_charge_e": 2.21}, "Lu": {"coordination": 4.5, "bond_A": 2.136, "bader_charge_e": 1.92}, "N": {"coordination": 3.6, "bond_A": 1.865, "bader_charge_e": -2.44}}}, "r²SCAN": {"a_A": 3.291, "c_A": 4.29}, "PBEsol": {"a_A": 3.302, "c_A": 4.262}, "LDA": {"a_A": 3.278, "c_A": 4.215}, "gap_eV": {"r²SCAN+rVV10": 3.19, "r²SCAN": 3.22, "PBEsol": 2.61, "LDA": 2.8, "HSE06": 3.93}, "last_filled_and_first_empty_levels'_shifts_from_the_wurtzite_phase_eV": {"HSE06": [0.95, -0.03]}}, "rock salt": {"search": "PET-MAD relaxed 51 starts, of which 51 kept this phase, and r²SCAN+rVV10 refined 2.", "r²SCAN+rVV10": {"a_A": 4.127, "volume_per_cation_site_A3": 17.57, "by_element": {"Al": {"coordination": 5.6, "bond_A": 2.026, "bader_charge_e": 2.53}, "Lu": {"coordination": 5.9, "bond_A": 2.209, "bader_charge_e": 1.95}, "B": {"coordination": 3.0, "bond_A": 1.491, "bader_charge_e": 2.25}, "N": {"coordination": 4.4, "bond_A": 1.903, "bader_charge_e": -2.46}}}, "r²SCAN": {"a_A": 4.134}, "PBEsol": {"a_A": 4.133}, "LDA": {"a_A": 4.097}, "gap_eV": {"r²SCAN+rVV10": 3.75, "r²SCAN": 3.8, "PBEsol": 3.13, "LDA": 3.09, "HSE06": 4.57}, "last_filled_and_first_empty_levels'_shifts_from_the_wurtzite_phase_eV": {"HSE06": [0.52, 0.19]}}, "zinc blende": {"search": "PET-MAD relaxed 51 starts, of which 51 kept this phase, and r²SCAN+rVV10 refined 2.", "r²SCAN+rVV10": {"a_A": 4.368, "volume_per_cation_site_A3": 20.83, "by_element": {"Al": {"coordination": 4.0, "bond_A": 1.893, "bader_charge_e": 2.49}, "Lu": {"coordination": 4.0, "bond_A": 2.122, "bader_charge_e": 1.9}, "B": {"coordination": 3.8, "bond_A": 1.663, "bader_charge_e": 2.16}, "N": {"coordination": 3.7, "bond_A": 1.865, "bader_charge_e": -2.41}}}, "r²SCAN": {"a_A": 4.373}, "PBEsol": {"a_A": 4.375}, "LDA": {"a_A": 4.34}, "gap_eV": {"r²SCAN+rVV10": 3.37, "r²SCAN": 3.41, "PBEsol": 2.74, "LDA": 2.77, "HSE06": 4.09}, "last_filled_and_first_empty_levels'_shifts_from_the_wurtzite_phase_eV": {"HSE06": [-0.22, -1.02]}}}, "r²SCAN+rVV10_structure_of_the_wurtzite_phase": {"cell_A": [[9.36, 0.0, 0.0], [0.0, 10.807, 0.0], [0.0, 0.0, 9.892]], "fractional_positions": {"Al": "0.9969 0.0017 0.0011; 0.1666 0.2483 0.0011; 0.0010 0.1613 0.2519; 0.1736 0.4123 0.2408; 0.0009 0.9999 0.5004; 0.1661 0.2458 0.4980; 0.0042 0.1655 0.7497; 0.1570 0.4226 0.7575; 0.0038 0.5060 0.9984; 0.1609 0.7600 0.9928; 0.0028 0.6779 0.2500; 0.1695 0.9244 0.2548; 0.0011 0.5025 0.5028; 0.1727 0.7588 0.5085; 0.0015 0.6700 0.7510; 0.1715 0.9208 0.7445; 0.3363 0.0040 0.9991; 0.5012 0.2396 0.9978; 0.3325 0.1633 0.2543; 0.4965 0.4036 0.2400; 0.5062 0.2439 0.4982; 0.3347 0.1741 0.7449; 0.3360 0.4970 0.9562; 0.5017 0.7622 0.9869; 0.4943 0.9263 0.2470; 0.4875 0.7608 0.5162; 0.4965 0.9217 0.7499; 0.8336 0.2394 0.9963; 0.6670 0.1577 0.2433; 0.6625 0.9994 0.4984; 0.8332 0.2468 0.5053; 0.6690 0.1596 0.7553; 0.8336 0.4122 0.7533; 0.6637 0.4981 0.9881; 0.8283 0.7550 0.9952; 0.8329 0.9200 0.2418; 0.6643 0.4920 0.5121; 0.8324 0.7526 0.5102; 0.6524 0.6635 0.7471; 0.8275 0.9196 0.7556", "B": "0.3341 0.0054 0.5057; 0.5429 0.3897 0.7678; 0.3197 0.6718 0.7695; 0.6648 0.0010 0.0022", "Lu": "0.3252 0.6589 0.2310; 0.3414 0.5003 0.5281; 0.8378 0.4135 0.2435; 0.6602 0.6689 0.2562", "N": "0.0019 0.0003 0.1931; 0.1651 0.2443 0.1939; 0.9981 0.1653 0.4436; 0.1588 0.4111 0.4351; 0.9978 0.9980 0.6916; 0.1681 0.2572 0.6888; 0.0028 0.1649 0.9388; 0.1584 0.4115 0.9425; 0.0235 0.5162 0.1869; 0.1506 0.7695 0.1819; 0.0019 0.6735 0.4464; 0.1842 0.9304 0.4517; 0.9921 0.5034 0.6940; 0.1791 0.7489 0.7025; 0.9966 0.6721 0.9387; 0.1678 0.9251 0.9349; 0.3300 0.0048 0.1879; 0.5001 0.2382 0.1885; 0.3359 0.1509 0.4508; 0.5153 0.4043 0.4307; 0.3356 0.0079 0.6720; 0.5087 0.2660 0.6967; 0.3322 0.1676 0.9352; 0.5124 0.4011 0.9149; 0.3386 0.4718 0.1603; 0.4956 0.7715 0.1741; 0.3330 0.6796 0.4457; 0.4825 0.9291 0.4469; 0.3125 0.5308 0.7415; 0.4758 0.7482 0.7088; 0.3302 0.6793 0.9343; 0.5163 0.9337 0.9414; 0.6644 0.9974 0.1714; 0.8350 0.2282 0.1839; 0.6706 0.1626 0.4379; 0.8333 0.4171 0.4617; 0.6638 0.9990 0.6867; 0.8333 0.2453 0.6974; 0.6667 0.1459 0.9464; 0.8356 0.4130 0.9469; 0.6476 0.4910 0.1722; 0.8433 0.7573 0.1841; 0.6584 0.6661 0.4790; 0.8299 0.9156 0.4375; 0.6471 0.4816 0.7051; 0.8292 0.7517 0.6999; 0.6637 0.6665 0.9386; 0.8139 0.9282 0.9482"}}, "run_times": ["one phase's search with PET-MAD, and its r²SCAN+rVV10 relaxations in our DFT code, 6 runs (96 atoms): 97 to 244 s each on 8 vCPUs (AMD EPYC, Intel Xeon).", "one route's r²SCAN+rVV10 relaxations and elastic bands in our DFT code, with starts and steps from PET-MAD (96 atoms): 763 s on 8 vCPUs (AMD EPYC).", "r²SCAN+rVV10 single points in our DFT code, with a search for lower electronic states and Bader charges (96 atoms): 344 s on 8 vCPUs (AMD EPYC).", "the phases, bands and saddle relaxed again in r²SCAN, in our DFT code, with steps from PET-MAD (96 atoms): 410 s on 8 vCPUs (AMD EPYC).", "r²SCAN single points in our DFT code, with a search for lower electronic states (96 atoms): 417 s on 8 vCPUs (Intel Xeon).", "the phases, bands and saddle relaxed again in PBEsol, in our DFT code, with steps from PET-MAD (96 atoms): 329 s on 8 vCPUs (AMD EPYC).", "PBEsol single points in our DFT code, with a search for lower electronic states (96 atoms): 78 s on 8 vCPUs (Intel Xeon).", "the phases, bands and saddle relaxed again in LDA, in our DFT code, with steps from PET-MAD (96 atoms): 331 s on 8 vCPUs (AMD EPYC).", "LDA single points in our DFT code, with a search for lower electronic states (96 atoms): 209 s on 8 vCPUs (Intel Xeon).", "HSE06 single points in our DFT code, with a search for lower electronic states (96 atoms): 35 s on one H100."]}